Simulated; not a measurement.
{"formula": "ZrC", "space_group": "Fm-3m", "property": "relaxed structure and ground state", "method": {"name": "r²SCAN+D3", "program": "dft", "in_general": "The crystal is relaxed with density functional theory in a plane-wave PAW code, using r²SCAN+D3, with spin. That is r²SCAN, a meta-GGA functional, with the D3(BJ) correction for dispersion forces. DFT starts from a learned potential's guess (PET-MAD or PET-OMat) where that lies near the starting structure, and from the starting structure too where the guess goes far. A few collinear magnetic orders are tried wherever a moment survives, and the relaxation keeps the starting symmetry unless such an order lowers it. All this is at 0 K, for perfectly ordered crystals, without zero-point energy, spin–orbit coupling or a Hubbard U. D3 adds an attraction between pairs of atoms, whose strength goes by their elements and their numbers of neighbours. It is used with Becke–Johnson damping and without its three-body term. D4 has one, but its pair terms differ too, since they depend on charges and have other fitted numbers. In the binding between layers, chains or molecules, that difference outweighed the triples in about half of 38 crystals that we compared. For some elements the pairs' strength can change abruptly with the number of neighbours, which put steps of up to 75 meV per atom in the energies of their measured crystals as we scaled the cells. Such steps turned up with Cr, Mn, Fe, Co, Ni, Ge, Mo, Tc, Ru, Pd, In, Sn, W, Re, Tl and Pb, though seldom with some of them."}, "structure": {"cell": {"a": 4.695}, "sites": [["Zr", "4a", 0, 0, 0], ["C", "4b", 0.5, 0.5, 0.5]], "relaxed_in": "r²SCAN+D3", "starting_structure": "a measured one from the Crystallography Open Database", "before_relaxation": {"space_group": "Fm-3m", "cell": {"a": 4.7}, "sites": [["Zr", "4a", 0, 0, 0], ["C", "4b", 0.5, 0.5, 0.5]]}}, "values": {"volume_Å3_per_atom": 12.94, "density_g_per_cm3": 6.62, "formation_energy_eV_per_atom": -1.028, "band_gap_eV": 0.0, "magnetic_order": "none"}, "measured": ["Measured at 298 K: a = 4.700 Å (Journal of Solid State Chemistry, 2012; COD 1562921). The relaxed volume is 0.3% smaller."], "notes_on_the_results": {"notes": ["Relaxed ZrC: space group Fm-3m, 2 atoms in the primitive cell, 12.94 Å³ per atom, 6.62 g/cm³", "Neighbours: Zr has 6 C at 2.35 Å and 12 Zr at 3.32 Å [ZrC₆ octahedron]. C has 6 Zr at 2.35 Å.", "Formation energy: −1.028 eV per atom, from ω-Zr (space group P6/mmm; r²SCAN+D3 puts this form 16 meV per atom lower than hcp Zr) and graphite (space group P6_3/mmc).", "Magnetism: no moments. No lower state came from starting with parallel spins.", "Band gap (r²SCAN+D3): none, so it is a metal. Its electrons could fill whole bands, but these overlap the next by at least 1.32 eV. The density of states at the Fermi level, averaged over about 0.1 eV, is 0.13 per eV per atom."]}, "run_times": {"this_calculation": ["r²SCAN+D3 single point, 4 runs (2 atoms): from 1 s (13×13×13 k-mesh, light settings) to 5 s (7×7×7 k-mesh, spin-polarised) on 4 vCPUs (Intel Xeon), summing to 12 s.", "r²SCAN+D3 relaxation, 2 runs (2 atoms): 6 s (20×20×20 k-mesh, 4 steps) and 11 s (15×15×15 k-mesh, 5 steps) on 4 vCPUs (Intel Xeon).", "r²SCAN+D3 single point with band energies (2 atoms, 12×12×12 k-mesh, bands at 256 k-points): 2 s on 4 vCPUs (Intel Xeon).", "s-dftd3, D3 dispersion energies at several volumes (2 atoms): 1 s on 4 vCPUs (Intel Xeon).", "Together these used 2.1 vCPU-minutes."]}}